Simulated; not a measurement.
{"formula": "La2TiO5", "space_group": "Pnma", "property": "point defect", "of": {"defect": "Ti on La's site", "site": ["La", "4c", 0.096, 0.25, 0.2157]}, "method": {"name": "HSE06 supercell at one k-point, with the atoms held where r²SCAN left them after a search in PBEsol, and corrected for its size, with a higher spin's energy counted from its closed shell's by a second code", "program": "VASP 6.6.1, with our DFT code for the band gap and the permittivities, our DFT code for the energy of a higher spin against its closed shell, and pydefect 0.10.1 for the correction", "known_error": "This sort of defect wasn't checked systematically, but donors' levels deeper than 0.1 eV were 0.3 eV from measured ones on average, and anion vacancies' 0.5 eV. None of those checks against measurement had a state whose energy was counted from its closed shell's by a second code, as one is here."}, "notes": ["Charges from +1 to −1 were calculated, in a supercell of 96 atoms whose images lie 11.0 Å apart. There, at one mean-value k-point, away from Γ, VASP relaxed twelve defect structures with PBEsol, and then, with r²SCAN, the best at each charge that the defect held. A relaxation stops, often at its first step in the second functional, once it is predicted to gain under 4 meV more in the first or 8 meV in the second, and that gain is counted. One that runs out of steps may have up to 50 meV left. The size correction (after Kumagai and Oba) uses a static permittivity of 15 to 72 by axis. Of two sites it is on the one that is lowest at a charge of +1, by 0.02 eV in PBEsol. Its other charges were started only there, and on another site its levels may differ.", "Where Ti has a partly filled d or f shell, its levels are less sure, since its structures and spins come from semilocal functionals, and a hybrid too can misplace such a shell.", "The remaining notes are on the crystal's structure and ground state.", "In a wide-gap oxide of Ti, V, Nb, Ta, Mo or W, the gap in r²SCAN is typically 0 to 15% below the measured edge of absorption, by our tests."], "caution": "Some of these results are doubtful; see the notes after them.", "structure": {"cell": {"a": 11.038, "b": 3.929, "c": 11.431}, "sites": [["La", "4c", 0.096, 0.25, 0.2157], ["La", "4c", 0.1364, 0.25, 0.5608], ["Ti", "4c", 0.1935, 0.25, 0.8722], ["O", "4c", 0.0385, 0.25, 0.8299], ["O", "4c", 0.2264, 0.25, 0.0337], ["O", "4c", 0.2618, 0.25, 0.3758], ["O", "4c", 0.2811, 0.25, 0.7298], ["O", "4c", 0.4915, 0.25, 0.102]], "relaxed_in": "r²SCAN", "starting_structure": "a measured one from the Crystallography Open Database"}, "values": {"host_band_gap_eV": 5.12, "stable_charges": [1, 0, -1], "transition_levels": [{"charges": "+1/0", "above_valence_band_eV": 3.47, "below_conduction_band_eV": 1.66}, {"charges": "0/-1", "above_valence_band_eV": 4.69, "below_conduction_band_eV": 0.43}]}, "ground_state": {"method": "r²SCAN", "program": "our DFT code", "energy_above_hull_meV_per_atom": 0, "magnetic_order": "none"}, "notes_on_the_results": {"notes": ["VASP then ran HSE06 on three of the defect's structures and on the perfect cell, with the atoms held. Those are the states that were stable in r²SCAN or might become so, with any other spin that lay lowest in PBEsol but that neither of the two could hold, and the hybrid hasn't tested any other charge. The valence-band top is the perfect cell's highest level, moved by r²SCAN's step from its k-point to the true top, and the gap of 5.1 eV is HSE06's by our DFT code.", "As the Fermi level rises through the gap, the defect's charge goes from +1 to 0, then −1. (+1/0) lies 3.47 eV above the valence-band top and 1.66 eV below the conduction-band bottom. (0/−1) lies 4.69 eV above the valence-band top and 0.43 eV below the conduction-band bottom.", "At a charge of +1, it has 4 O at 1.80 to 1.91 Å, where La had 7 O at 2.38 to 2.59 Å (of which 3 O are now 2.84 to 3.00 Å away), and lies 0.7 Å off the site. At a charge of 0, with one unpaired electron and 94% of the atoms' spin on one Ti, it has 4 O at 1.87 to 2.03 Å, where La had 7 O at 2.38 to 2.59 Å (of which 3 O are now 2.87 to 2.92 Å away), and lies 0.7 Å off the site. At a charge of −1, with two unpaired electrons and 69% of the atoms' spin on one Ti, it has 4 O at 2.04 to 2.17 Å, where La had 7 O at 2.38 to 2.59 Å (of which 3 O are now 2.87 to 2.94 Å away), and lies 0.7 Å off the site.", "Where a closed shell's last filled and first empty orbitals lay close in energy and were at least partly localised, our DFT code relaxed it in r²SCAN both without spin and as a triplet. For the charge of −1, where they lay 0.71 eV apart, the triplet was then relaxed in VASP too, and there it lies 0.01 eV lower than the closed shell, and so takes its place. So the spin at −1 is unsure in r²SCAN. Our DFT code then ran HSE06 on both spins, each held at its own structure in r²SCAN. The higher spin's energy is VASP's for the closed shell plus our DFT code's difference, and its atoms' spins are our DFT code's, by Hirshfeld's partition. In HSE06 the triplet at −1 is 0.21 eV lower than the closed shell, and takes its place. No state with opposed spins and no net moment was sought.", "Each charge's spin was chosen at a k-point that splits degenerate levels, and in PBEsol unless another came close there or a triplet was run as above, so a higher one may be the true one. Only the nearest neighbours are listed, so longer bonds may be left out.", "In the study in r²SCAN, the last electron at a charge of −1 is bound hardly more deeply, if at all, than one that traps itself in the perfect crystal, which gains 0.76 eV with its self-interaction avoided. So it may belong or pass to the host, and that charge may not be stable. In such a compound of Ti, HSE06's gap may be too wide as well as too narrow, and the levels' depths err with it."]}, "run_times": {"this_property": ["Our DFT code, r²SCAN single point (32 atoms, 20 k-points): 21 s on 4 vCPUs (AMD EPYC).", "Our DFT code, HSE06 single point with band energies (32 atoms, 12 k-points, bands at 2 k-points): 4.9 min on 16 vCPUs (AMD EPYC).", "Our DFT code, r²SCAN single point with band energies (32 atoms, 48 k-points, bands at 4 k-points): 12 s on 16 vCPUs (AMD EPYC).", "Our DFT code, r²SCAN DFPT Γ-point phonons, permittivity and Born charges with their ground state (32 atoms, 20 k-points, further k-points of its own for the field's response): 1.9 min on 16 vCPUs (AMD EPYC).", "pydefect, finite-size charge corrections, 16 runs: 3 to 5 s each on 4 vCPUs (AMD EPYC), summing to 62 s.", "Our DFT code, r²SCAN relaxation of a supercell's atoms, to compare its spins (96 atoms, 1 k-point, 3 steps): 4.8 min on 4 vCPUs (Intel Xeon).", "Our DFT code, r²SCAN relaxation of a supercell's atoms, to compare its spins (96 atoms, 1 k-point, spin-polarised, 9 steps): 8.3 min on 16 vCPUs (Intel Xeon).", "Our DFT code, HSE06 single point of a supercell, to compare its spins, 2 runs (96 atoms, 1 k-point): 4.8 min and 11 min (spin-polarised) on 4 vCPUs (Intel Xeon).", "Its runs, timed or not, include those on the perfect crystal, and the semilocal search for the defect's structures."]}}